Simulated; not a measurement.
{"formula": "Fe8N", "space_group": "I4/mmm", "property": "orbital make-up of the electronic states", "method": {"name": "r²SCAN, with Löwdin's projections of the states", "program": "our DFT code", "known_error": "In our tests on 61 crystals, our DFT code and VASP agreed within 0.05 eV on a centre and 1 point on a share nine times in ten, but another choice of orbitals often changes a share by 10 to 60% of itself, and typically moves a centre by 0.1 eV, or by 0.3 for an early metal's d and 0.7 for a metal's p."}, "notes": ["Our DFT code projects the states on free atoms' orbitals, made orthogonal by Löwdin's method, and our own script averages over energy, so counts and shares are approximate.", "A shell's centre is the mean energy of the middle 80% of its filled states, over all its element's atoms, and its marks are the means around their 10% and 90% points. Its count includes its share of the bonds, so a formally empty shell has one too.", "What a shell has below the lowest energy that is counted, as in the 2s bands of N, O and F, is left out, so its count can be short.", "Energies are from the Fermi level, and states are counted down to −12 eV. A shell may have gaps between its marks, so its centre is a mean and needn't be a level. Weight in a distant band can pull a mark far out, and the centre too.", "Densities of states are of both spins, and are converged to about 5%, except beside narrow peaks and in dips. Those at the Fermi level are averaged over about 0.1 eV, so beside a steep edge they take in its tail.", "The rest of the states lies in shells that aren't named, such as most elements' outer s, or in no orbital, as between the atoms. Most metals' empty p shells aren't projected on, so their neighbours' counts and shares take in part of that weight.", "The remaining notes are on the crystal's structure and ground state.", "r²SCAN can give a metal moments that are too large, or that the real one lacks, and can choose the wrong order."], "structure": {"cell": {"a": 5.72, "c": 6.172}, "sites": [["Fe", "4d", 0, 0.5, 0.25], ["Fe", "4e", 0, 0, 0.2986], ["Fe", "8h", 0.2409, 0.2409, 0], ["N", "2a", 0, 0, 0]], "relaxed_in": "r²SCAN", "starting_structure": "a calculated one from the Materials Project"}, "values": {"filled_shells": {"Fe 3d": {"electrons_per_atom": 6.7, "centre_eV": -2.6, "lower_mark_eV": -4.8, "upper_mark_eV": -0.9}, "N 2p": {"electrons_per_atom": 4.3, "centre_eV": -6.65, "lower_mark_eV": -8.0, "upper_mark_eV": -2.2}}, "states_at_the_fermi_level_per_eV_per_atom": 0.36, "mean_states_per_eV_per_atom_in_ranges_from_the_fermi_level": {"−1.5 to 0 eV": 1.05, "−0.3 to 0 eV": 0.57, "0 to 0.3 eV": 0.31, "0 to 1.5 eV": 0.57}, "shares_at_the_fermi_level_percent": {"Fe 3d": 84, "N 2p": 6, "the rest": 10}, "states_at_the_fermi_level_per_eV_per_atom_of_its_element": {"Fe 3d": 0.34, "N 2p": 0.19}}, "ground_state": {"method": "r²SCAN", "program": "our DFT code", "energy_above_hull_meV_per_atom": 0, "magnetic_order": "ferromagnetic"}, "notes_on_the_results": {"notes": ["Within 1.5 eV of the Fermi level the density of states, per eV and atom and averaged over about 0.1 eV, is highest (1.59) at −1.25 eV. Within 1.5 eV of the Fermi level it is lowest (0.29) at +0.10 eV."]}, "run_times": {"this_property": ["Our DFT code, r²SCAN single point with density of states (9 atoms, 9×9×9 k-mesh, 16×16×16 k-mesh for the density of states, spin-polarised): 66 s on 16 vCPUs (AMD EPYC)."]}}